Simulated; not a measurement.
{"pair": "Ar–Re", "atomic_numbers": [18, 75], "series": ["Short-range repulsion between Ar and another atom", "Short-range repulsion between Re and another atom"], "about": "The energy of two neutral atoms as they're pushed together, over that of the separate atoms in the same method. It sets how an ion scatters and slows in plasma etching, sputtering and implantation. Each value is that of the lowest electronic state found with the nuclei at rest. A real collision can be too fast to stay in that state, and can eject electrons, and in a solid the neighbours change the last few eV.", "method": "All-electron calculations in PySCF, spin-unrestricted, with scalar relativity (spin-free X2C), Gaussian nuclei, density fitting and no spin–orbit coupling. The basis is Dyall's uncontracted all-electron triple-zeta one, to which we added even-tempered diffuse functions, and d and f functions in its gaps. It has no counterpoise correction. Of the functionals, r²SCAN is the main one, and only ωB97M-V has a term for dispersion.", "search": "At each distance r²SCAN searched the spins and the numbers of filled σ, π, δ and φ orbitals, in the like double-zeta basis, with real orbitals and the symmetry C2v. It moved one electron at a time, tried the neighbouring distances' configurations and orbitals, and tried opposite spins on the two atoms. The other methods ranked up to twelve of its configurations within 2 eV of its lowest, in that basis. Its own lowest few and each of theirs were then run in the triple-zeta basis, where each method gives its lowest. They all start from r²SCAN's orbitals, so they can miss a state that it puts higher or lacks, as where Hartree–Fock would part the two spins further, or slide into another of the same symmetry. No solution's stability was tested, so one may be a saddle point, and too high. For each free atom, up to eight within 2 eV were run in every method. A d-block atom was also run from every high-spin filling of its s and d orbitals, and of their hybrids. Under about 100 eV, Hartree–Fock then made a like search of its own for the pair, and gives the lower of its two results. MP2 and CCSD(T) weren't run on that search's states.", "correlated_methods": "CCSD(T) is unrestricted MP2 in the triple-zeta basis, plus the difference between CCSD(T) and MP2 in the double-zeta one, without its highest empty orbitals. For the pair it's the lowest over the configurations that are lowest in r²SCAN, ωB97M-V or MP2. A run with an amplitude over 0.6 has broken down, and isn't counted, for the pair or for an atom. CCSD(T) also needs the same Hartree–Fock determinant in both bases. So under 100 eV it isn't given where a jump in the difference between their MP2 correlation energies suggests otherwise, as at about 0.2% of points. MP2 and CCSD(T) correlate the outer 35 of the 93 electrons, and are given only at distances where a gap still lies between those and the rest. In MP2 tests of four heavy pairs that freeze shallow shells, that raised the repulsion by up to 4% at 20 to 110 eV, and by up to 16% at a few eV.", "formulas": "ZBL, Kr–C and Molière aren't calculations of this pair. They're the general screened Coulomb formulas that simulators of sputtering and implantation use, with the last two on Firsov's screening length, as in SDTrimSP's manual (Mutzke et al., report IPP 2019-02).", "numerical_checks": "A sample of 89 pairs was searched again, about twice as widely. Atoms with open d shells are the hardest to search, and there is one such atom in 39 of those pairs, and two in 14. Of the sample's 1845 distances, the second search was over 0.05 eV lower at 5 (at worst by 0.08 eV, for Mg–La at 2.2 Å, or 4% of its energy of 2.11 eV), and the first at 4 (at worst by 0.12 eV, for Br–Zr at 2 Å, or 7.1% of its energy of -1.67 eV). At 24 test geometries of 12 pairs, a much finer grid, exact integrals on the same density, and dropping fewer nearly dependent functions each moved r²SCAN's repulsion by at most 0.004 eV, and at most 0.7%.", "lab_check": "This sort of pair hasn't been checked against measurements, which we have only for pairs of noble gases. Pairs of noble gases missed our check against 26 curves of 14 pairs, which were fitted to the scattering of fast beams between 1954 and 1974, and mostly come from one review (Leonas, Sov. Phys. Usp. 15, 266 (1973)). At the middles of those curves, from 0.4 to 78 eV, r²SCAN's closest approach is off by a mean 5.4% (the mark was 5%, the signed mean is +3.7% and the worst 13%), CCSD(T)'s by 5.4% and the ZBL formula's by 9.7%. In its changes between pairs, of a mean 0.61 Å, r²SCAN is off by 21% (the mark was a third), with the right sign in 219 of the 222 over 0.1 Å.", "doubts": ["All the methods lack spin–orbit coupling, which is strong in Re. In rough tests of six pairs with W, Pt, Pb or Bi (smeared r²SCAN without spin, in the double-zeta basis), it raised the repulsion by 8 to 48% at 2 to 5 eV, and moved it by up to 5% near 35 eV, and by at most 0.6% over 200 eV. So the last few eV are probably too low, and the free atom's spin needn't be the real one's."], "free_atoms_in_r²SCAN": {"Ar": {"spin": 0, "highest_filled_level_eV": -10.71}, "Re": {"spin": 5, "highest_filled_level_eV": -4.91}}, "energies_eV": [{"distance_Å": 0.3, "r²SCAN": 7811.7, "LDA": 7795.3, "PBE0": 7808.4, "ωB97M-V": 7812.4, "Hartree–Fock": 7817.1, "ZBL": 8488.7, "Kr–C": 7930.5, "Molière": 8402.8}, {"distance_Å": 0.35, "r²SCAN": 5225.8, "LDA": 5211.4, "PBE0": 5223.2, "ωB97M-V": 5226.7, "Hartree–Fock": 5231.5, "ZBL": 5702.3, "Kr–C": 5311.9, "Molière": 5885.8}, {"distance_Å": 0.4, "r²SCAN": 3607.9, "LDA": 3595.4, "PBE0": 3605.8, "ωB97M-V": 3608.8, "Hartree–Fock": 3613.4, "ZBL": 3963.6, "Kr–C": 3673.5, "Molière": 4252.0}, {"distance_Å": 0.45, "r²SCAN": 2537.1, "LDA": 2526.7, "PBE0": 2535.6, "ωB97M-V": 2537.9, "Hartree–Fock": 2541.8, "ZBL": 2831.6, "Kr–C": 2606.8, "Molière": 3140.0}, {"distance_Å": 0.5, "r²SCAN": 1822.9, "LDA": 1814.0, "PBE0": 1821.9, "ωB97M-V": 1823.7, "Hartree–Fock": 1827.4, "MP2": 1823.6, "CCSD(T)": 1824.7, "ZBL": 2068.5, "Kr–C": 1889.8, "Molière": 2356.7}, {"distance_Å": 0.6, "r²SCAN": 1009.0, "LDA": 1002.1, "PBE0": 1008.7, "ωB97M-V": 1010.0, "Hartree–Fock": 1014.4, "MP2": 1008.6, "CCSD(T)": 1010.2, "ZBL": 1163.0, "Kr–C": 1045.6, "Molière": 1373.7}, {"distance_Å": 0.7, "r²SCAN": 597.0, "LDA": 591.2, "PBE0": 597.0, "ωB97M-V": 598.0, "Hartree–Fock": 602.9, "MP2": 596.2, "CCSD(T)": 598.0, "ZBL": 689.1, "Kr–C": 609.9, "Molière": 826.4}, {"distance_Å": 0.8, "r²SCAN": 362.4, "LDA": 357.4, "PBE0": 362.6, "ωB97M-V": 363.6, "Hartree–Fock": 369.5, "MP2": 361.4, "CCSD(T)": 363.6, "ZBL": 424.5, "Kr–C": 369.8, "Molière": 508.1}, {"distance_Å": 0.9, "r²SCAN": 223.8, "LDA": 219.8, "PBE0": 224.2, "ωB97M-V": 225.2, "Hartree–Fock": 230.9, "MP2": 222.9, "CCSD(T)": 225.0, "ZBL": 269.6, "Kr–C": 230.8, "Molière": 317.5}, {"distance_Å": 1.0, "r²SCAN": 141.6, "LDA": 138.1, "PBE0": 141.9, "ωB97M-V": 143.1, "Hartree–Fock": 148.2, "MP2": 140.6, "CCSD(T)": 142.7, "ZBL": 175.6, "Kr–C": 147.1, "Molière": 200.9}, {"distance_Å": 1.1, "r²SCAN": 91.65, "LDA": 88.4, "PBE0": 92.01, "ωB97M-V": 92.99, "Hartree–Fock": 98.4, "MP2": 90.67, "CCSD(T)": 92.57, "ZBL": 116.8, "Kr–C": 95.32, "Molière": 128.4}, {"distance_Å": 1.2, "r²SCAN": 60.46, "LDA": 57.54, "PBE0": 60.77, "ωB97M-V": 61.67, "Hartree–Fock": 66.43, "MP2": 59.67, "CCSD(T)": 61.34, "ZBL": 79.26, "Kr–C": 62.54, "Molière": 82.75}, {"distance_Å": 1.3, "r²SCAN": 40.2, "LDA": 37.96, "PBE0": 40.59, "ωB97M-V": 41.51, "Hartree–Fock": 45.68, "MP2": 40.06, "CCSD(T)": 41.37, "ZBL": 54.72, "Kr–C": 41.43, "Molière": 53.7}, {"distance_Å": 1.4, "r²SCAN": 26.9, "LDA": 24.92, "PBE0": 27.27, "ωB97M-V": 28.11, "Hartree–Fock": 31.96, "MP2": 26.95, "CCSD(T)": 28.04, "ZBL": 38.38, "Kr–C": 27.66, "Molière": 35.06}, {"distance_Å": 1.5, "r²SCAN": 18.12, "LDA": 16.4, "PBE0": 18.48, "ωB97M-V": 19.23, "Hartree–Fock": 22.71, "MP2": 18.33, "CCSD(T)": 19.19, "ZBL": 27.32, "Kr–C": 18.58, "Molière": 23.01}, {"distance_Å": 1.6, "r²SCAN": 12.35, "LDA": 10.85, "PBE0": 12.68, "ωB97M-V": 13.33, "Hartree–Fock": 16.05, "MP2": 12.66, "CCSD(T)": 13.33, "ZBL": 19.71, "Kr–C": 12.55, "Molière": 15.17}, {"distance_Å": 1.8, "r²SCAN": 6.183, "LDA": 4.83, "PBE0": 6.318, "ωB97M-V": 6.66, "Hartree–Fock": 8.22, "MP2": 6.471, "CCSD(T)": 6.801, "ZBL": 10.63, "Kr–C": 5.797, "Molière": 6.664}, {"distance_Å": 2.0, "r²SCAN": 3.118, "LDA": 2.401, "PBE0": 3.245, "ωB97M-V": 3.505, "Hartree–Fock": 4.497, "MP2": 3.338, "CCSD(T)": 3.518, "ZBL": 5.958, "Kr–C": 2.714, "Molière": 2.965}, {"distance_Å": 2.2, "r²SCAN": 1.651, "LDA": 1.155, "PBE0": 1.784, "ωB97M-V": 1.957, "Hartree–Fock": 2.658, "MP2": 1.879, "CCSD(T)": 1.972, "ZBL": 3.446, "Kr–C": 1.284, "Molière": 1.332}, {"distance_Å": 2.4, "r²SCAN": 0.931, "LDA": 0.58, "PBE0": 1.051, "ωB97M-V": 1.157, "Hartree–Fock": 1.671, "MP2": 1.114, "CCSD(T)": 1.171, "ZBL": 2.042, "Kr–C": 0.613, "Molière": 0.604}, {"distance_Å": 2.6, "r²SCAN": 0.546, "LDA": 0.286, "PBE0": 0.642, "ωB97M-V": 0.695, "Hartree–Fock": 1.084, "MP2": 0.66, "CCSD(T)": 0.707, "ZBL": 1.232, "Kr–C": 0.294, "Molière": 0.276}, {"distance_Å": 2.8, "r²SCAN": 0.326, "LDA": 0.121, "PBE0": 0.392, "ωB97M-V": 0.408, "Hartree–Fock": 0.709, "MP2": 0.379, "CCSD(T)": 0.418, "ZBL": 0.754, "Kr–C": 0.142, "Molière": 0.126}, {"distance_Å": 3.0, "r²SCAN": 0.194, "LDA": 0.026, "PBE0": 0.234, "ωB97M-V": 0.227, "Hartree–Fock": 0.462, "MP2": 0.204, "CCSD(T)": 0.237, "ZBL": 0.466, "Kr–C": 0.069, "Molière": 0.058}, {"distance_Å": 3.25, "r²SCAN": 0.099, "LDA": -0.032, "PBE0": 0.116, "ωB97M-V": 0.096, "Hartree–Fock": 0.269, "MP2": 0.079, "CCSD(T)": 0.104, "ZBL": 0.259, "Kr–C": 0.028, "Molière": 0.022}, {"distance_Å": 3.5, "r²SCAN": 0.046, "LDA": -0.051, "PBE0": 0.052, "ωB97M-V": 0.03, "Hartree–Fock": 0.155, "MP2": 0.016, "CCSD(T)": 0.035, "ZBL": 0.145, "Kr–C": 0.012, "Molière": 0.009}], "closest_approach": {"about": "The turning point of a head-on collision with that energy in the centre-of-mass frame, by interpolating each method's energies.", "values": [{"energy_eV": 1, "distance_Å": {"r²SCAN": 2.374, "LDA": 2.241, "PBE0": 2.42, "ωB97M-V": 2.457, "Hartree–Fock": 2.638, "MP2": 2.441, "CCSD(T)": 2.462, "ZBL": 2.684, "Kr–C": 2.267, "Molière": 2.272}, "formulas'_errors_in_%_of_r²SCAN's_distance": {"ZBL": 13.1, "Kr–C": -4.5, "Molière": -4.3}, "of_the_methods_but_Hartree–Fock": {"spread_in_%_of_r²SCAN's_distance": 9.3, "against_ZBL": "all stop the atoms closer together"}}, {"energy_eV": 3, "distance_Å": {"r²SCAN": 2.012, "LDA": 1.936, "PBE0": 2.025, "ωB97M-V": 2.052, "Hartree–Fock": 2.152, "MP2": 2.035, "CCSD(T)": 2.053, "ZBL": 2.252, "Kr–C": 1.973, "Molière": 1.997}, "formulas'_errors_in_%_of_r²SCAN's_distance": {"ZBL": 12.0, "Kr–C": -1.9, "Molière": -0.7}, "of_the_methods_but_Hartree–Fock": {"spread_in_%_of_r²SCAN's_distance": 5.8, "against_ZBL": "all stop the atoms closer together"}}, {"energy_eV": 10, "distance_Å": {"r²SCAN": 1.659, "LDA": 1.62, "PBE0": 1.666, "ωB97M-V": 1.681, "Hartree–Fock": 1.739, "MP2": 1.668, "CCSD(T)": 1.684, "ZBL": 1.82, "Kr–C": 1.658, "Molière": 1.701}, "formulas'_errors_in_%_of_r²SCAN's_distance": {"ZBL": 9.7, "Kr–C": 0.0, "Molière": 2.5}, "of_the_methods_but_Hartree–Fock": {"spread_in_%_of_r²SCAN's_distance": 3.8, "against_ZBL": "all stop the atoms closer together"}}, {"energy_eV": 30, "distance_Å": {"r²SCAN": 1.373, "LDA": 1.356, "PBE0": 1.376, "ωB97M-V": 1.383, "Hartree–Fock": 1.418, "MP2": 1.373, "CCSD(T)": 1.382, "ZBL": 1.472, "Kr–C": 1.38, "Molière": 1.437}, "formulas'_errors_in_%_of_r²SCAN's_distance": {"ZBL": 7.2, "Kr–C": 0.5, "Molière": 4.7}, "of_the_methods_but_Hartree–Fock": {"spread_in_%_of_r²SCAN's_distance": 2.0, "against_ZBL": "all stop the atoms closer together"}}, {"energy_eV": 100, "distance_Å": {"r²SCAN": 1.08, "LDA": 1.072, "PBE0": 1.08, "ωB97M-V": 1.083, "Hartree–Fock": 1.096, "MP2": 1.077, "CCSD(T)": 1.082, "ZBL": 1.14, "Kr–C": 1.089, "Molière": 1.157}, "formulas'_errors_in_%_of_r²SCAN's_distance": {"ZBL": 5.6, "Kr–C": 0.9, "Molière": 7.1}, "of_the_methods_but_Hartree–Fock": {"spread_in_%_of_r²SCAN's_distance": 1.0, "against_ZBL": "all stop the atoms closer together"}}, {"energy_eV": 300, "distance_Å": {"r²SCAN": 0.839, "LDA": 0.836, "PBE0": 0.839, "ωB97M-V": 0.84, "Hartree–Fock": 0.844, "MP2": 0.838, "CCSD(T)": 0.84, "ZBL": 0.876, "Kr–C": 0.844, "Molière": 0.912}, "formulas'_errors_in_%_of_r²SCAN's_distance": {"ZBL": 4.4, "Kr–C": 0.6, "Molière": 8.8}, "of_the_methods_but_Hartree–Fock": {"spread_in_%_of_r²SCAN's_distance": 0.5, "against_ZBL": "all stop the atoms closer together"}}, {"energy_eV": 1000, "distance_Å": {"r²SCAN": 0.602, "LDA": 0.6, "PBE0": 0.602, "ωB97M-V": 0.602, "Hartree–Fock": 0.603, "MP2": 0.602, "CCSD(T)": 0.602, "ZBL": 0.628, "Kr–C": 0.608, "Molière": 0.662}, "formulas'_errors_in_%_of_r²SCAN's_distance": {"ZBL": 4.4, "Kr–C": 1.1, "Molière": 10.0}, "of_the_methods_but_Hartree–Fock": {"spread_in_%_of_r²SCAN's_distance": 0.2, "against_ZBL": "all stop the atoms closer together"}}, {"energy_eV": 3000, "distance_Å": {"r²SCAN": 0.4258, "LDA": 0.4253, "PBE0": 0.4258, "ωB97M-V": 0.4259, "Hartree–Fock": 0.4261, "ZBL": 0.4412, "Kr–C": 0.4291, "Molière": 0.4578}, "formulas'_errors_in_%_of_r²SCAN's_distance": {"ZBL": 3.6, "Kr–C": 0.8, "Molière": 7.5}, "of_the_methods_but_Hartree–Fock": {"spread_in_%_of_r²SCAN's_distance": 0.1, "against_ZBL": "all stop the atoms closer together"}}]}, "momentum_transfer_cross_section": {"about": "The classical scattering integral of 1 − cos θ over the impact area, at that energy in the centre-of-mass frame, by our own quadrature. A calculated curve counts only where it's positive, so the pair's attraction is left out. The nuclear stopping is the energy that the moving atom loses to one at rest, integrated over the impact area, and so is that area times half its loss in a head-on collision. It's for the elements' mean masses, and leaves out electronic stopping.", "values": [{"energy_eV": 100, "area_Å²": {"r²SCAN": 4.24, "LDA": 4.17, "PBE0": 4.25, "ωB97M-V": 4.27, "Hartree–Fock": 4.41, "MP2": 4.22, "CCSD(T)": 4.26, "ZBL": 4.76, "Kr–C": 4.31, "Molière": 4.8}, "formulas'_errors_in_%_of_r²SCAN's_area": {"ZBL": 12.3, "Kr–C": 1.7, "Molière": 13.1}, "nuclear_stopping": {"Ar on Re": {"energy_in_the_laboratory_eV": 121, "eV_Å²": {"r²SCAN": 150.0, "ZBL": 168.0}}, "Re on Ar": {"energy_in_the_laboratory_eV": 566, "eV_Å²": {"r²SCAN": 698.0, "ZBL": 784.0}}}}, {"energy_eV": 300, "area_Å²": {"r²SCAN": 2.62, "LDA": 2.6, "PBE0": 2.63, "ωB97M-V": 2.63, "Hartree–Fock": 2.67, "MP2": 2.62, "CCSD(T)": 2.63, "ZBL": 2.88, "Kr–C": 2.67, "Molière": 3.08}, "formulas'_errors_in_%_of_r²SCAN's_area": {"ZBL": 9.8, "Kr–C": 1.7, "Molière": 17.4}, "nuclear_stopping": {"Ar on Re": {"energy_in_the_laboratory_eV": 364, "eV_Å²": {"r²SCAN": 278.0, "ZBL": 306.0}}, "Re on Ar": {"energy_in_the_laboratory_eV": 1698, "eV_Å²": {"r²SCAN": 1300.0, "ZBL": 1420.0}}}}, {"energy_eV": 1000, "area_Å²": {"r²SCAN": 1.42, "LDA": 1.41, "PBE0": 1.42, "ωB97M-V": 1.42, "Hartree–Fock": 1.43, "MP2": 1.42, "CCSD(T)": 1.42, "ZBL": 1.54, "Kr–C": 1.44, "Molière": 1.71}, "formulas'_errors_in_%_of_r²SCAN's_area": {"ZBL": 8.4, "Kr–C": 1.4, "Molière": 20.3}, "nuclear_stopping": {"Ar on Re": {"energy_in_the_laboratory_eV": 1215, "eV_Å²": {"r²SCAN": 502.0, "ZBL": 544.0}}, "Re on Ar": {"energy_in_the_laboratory_eV": 5661, "eV_Å²": {"r²SCAN": 2340.0, "ZBL": 2540.0}}}}, {"energy_eV": 3000, "area_Å²": {"r²SCAN": 0.733, "LDA": 0.731, "PBE0": 0.733, "ωB97M-V": 0.733, "Hartree–Fock": 0.734, "ZBL": 0.794, "Kr–C": 0.748, "Molière": 0.874}, "formulas'_errors_in_%_of_r²SCAN's_area": {"ZBL": 8.3, "Kr–C": 2.1, "Molière": 19.3}, "nuclear_stopping": {"Ar on Re": {"energy_in_the_laboratory_eV": 3644, "eV_Å²": {"r²SCAN": 777.0, "ZBL": 841.0}}, "Re on Ar": {"energy_in_the_laboratory_eV": 16984, "eV_Å²": {"r²SCAN": 3620.0, "ZBL": 3920.0}}}}]}, "electronic_states": {"about": "In r²SCAN. The screening is the energy as a share of the bare nuclei's repulsion. The spin is the excess of electrons with one spin over those with the other, or 2S. Where S² is well over S(S + 1), the determinant mixes several spin states, and its spin needn't be the true ground state's. Other methods' spins are given where their lowest configuration's differs. A dipole is positive if the second atom's end is. The next configuration's energy is over the lowest's, and is given only where one that was run lies within 1 eV. It has to differ in its numbers of σ, π, δ or φ electrons, or of doubly filled orbitals.", "values": [{"distance_Å": 0.3, "screening": 0.121, "electrons": "33 σ, 40 π, 16 δ, 4 φ", "spin": 1, "S²": 0.76, "highest_filled_level_eV": -5.84, "dipole_D": -1.92, "starts_tried": 7}, {"distance_Å": 0.35, "screening": 0.0941, "electrons": "34 σ, 39 π, 16 δ, 4 φ", "spin": 1, "S²": 0.77, "highest_filled_level_eV": -5.59, "dipole_D": -3.34, "next_configuration_eV": 0.45, "starts_tried": 12}, {"distance_Å": 0.4, "screening": 0.0742, "electrons": "34 σ, 39 π, 16 δ, 4 φ", "spin": 1, "S²": 0.76, "highest_filled_level_eV": -5.29, "dipole_D": -2.41, "starts_tried": 9}, {"distance_Å": 0.45, "screening": 0.0587, "electrons": "34 σ, 39 π, 16 δ, 4 φ", "spin": 1, "S²": 0.76, "highest_filled_level_eV": -5.29, "dipole_D": -2.35, "starts_tried": 8}, {"distance_Å": 0.5, "screening": 0.0469, "electrons": "34 σ, 39 π, 16 δ, 4 φ", "spin": 1, "S²": 0.76, "highest_filled_level_eV": -5.45, "dipole_D": -2.29, "starts_tried": 6}, {"distance_Å": 0.6, "screening": 0.0311, "electrons": "34 σ, 39 π, 16 δ, 4 φ", "spin": 1, "S²": 0.76, "highest_filled_level_eV": -5.85, "dipole_D": -1.71, "next_configuration_eV": 0.08, "starts_tried": 6}, {"distance_Å": 0.7, "screening": 0.0215, "electrons": "34 σ, 39 π, 16 δ, 4 φ", "spin": 1, "S²": 0.75, "highest_filled_level_eV": -5.9, "dipole_D": -0.3, "next_configuration_eV": 0.05, "starts_tried": 7}, {"distance_Å": 0.8, "screening": 0.0149, "electrons": "34 σ, 39 π, 16 δ, 4 φ", "spin": 1, "S²": 0.75, "highest_filled_level_eV": -5.13, "dipole_D": 1.57, "starts_tried": 12}, {"distance_Å": 0.9, "screening": 0.0104, "electrons": "35 σ, 38 π, 16 δ, 4 φ", "spin": 3, "S²": 3.75, "highest_filled_level_eV": -4.57, "dipole_D": -1.18, "spin_in_other_methods": {"ωB97M-V": 1, "MP2": 1, "CCSD(T)": 1}, "next_configuration_eV": 0.22, "starts_tried": 14}, {"distance_Å": 1.0, "screening": 0.00728, "electrons": "35 σ, 38 π, 16 δ, 4 φ", "spin": 3, "S²": 3.76, "highest_filled_level_eV": -5.23, "dipole_D": -0.05, "next_configuration_eV": 0.77, "starts_tried": 16}, {"distance_Å": 1.1, "screening": 0.00519, "electrons": "36 σ, 37 π, 16 δ, 4 φ", "spin": 1, "S²": 0.76, "highest_filled_level_eV": -4.54, "dipole_D": -0.12, "spin_in_other_methods": {"Hartree–Fock": 3}, "next_configuration_eV": 0.83, "starts_tried": 15}, {"distance_Å": 1.2, "screening": 0.00373, "electrons": "36 σ, 37 π, 16 δ, 4 φ", "spin": 1, "S²": 0.76, "highest_filled_level_eV": -4.38, "dipole_D": 0.19, "spin_in_other_methods": {"Hartree–Fock": 3}, "next_configuration_eV": 0.14, "starts_tried": 17}, {"distance_Å": 1.3, "screening": 0.00269, "electrons": "36 σ, 38 π, 15 δ, 4 φ", "spin": 3, "S²": 3.77, "highest_filled_level_eV": -4.73, "dipole_D": 0.41, "next_configuration_eV": 0.51, "starts_tried": 21}, {"distance_Å": 1.4, "screening": 0.00194, "electrons": "36 σ, 38 π, 15 δ, 4 φ", "spin": 3, "S²": 3.77, "highest_filled_level_eV": -4.31, "dipole_D": 0.14, "starts_tried": 21}, {"distance_Å": 1.5, "screening": 0.0014, "electrons": "36 σ, 38 π, 15 δ, 4 φ", "spin": 3, "S²": 3.78, "highest_filled_level_eV": -3.9, "dipole_D": -0.2, "next_configuration_eV": 0.8, "starts_tried": 23}, {"distance_Å": 1.6, "screening": 0.00102, "electrons": "36 σ, 38 π, 15 δ, 4 φ", "spin": 3, "S²": 3.78, "highest_filled_level_eV": -3.61, "dipole_D": -0.56, "spin_in_other_methods": {"Hartree–Fock": 5}, "next_configuration_eV": 0.49, "starts_tried": 26}, {"distance_Å": 1.8, "screening": 0.000572, "electrons": "36 σ, 38 π, 15 δ, 4 φ", "spin": 3, "S²": 3.79, "highest_filled_level_eV": -3.27, "dipole_D": -1.22, "spin_in_other_methods": {"Hartree–Fock": 5, "MP2": 5, "CCSD(T)": 5}, "next_configuration_eV": 0.08, "starts_tried": 24}, {"distance_Å": 2.0, "screening": 0.000321, "electrons": "37 σ, 38 π, 14 δ, 4 φ", "spin": 5, "S²": 8.78, "highest_filled_level_eV": -4.07, "dipole_D": -3.61, "next_configuration_eV": 0.5, "starts_tried": 18}, {"distance_Å": 2.2, "screening": 0.000187, "electrons": "37 σ, 38 π, 14 δ, 4 φ", "spin": 5, "S²": 8.78, "highest_filled_level_eV": -4.32, "dipole_D": -3.19, "next_configuration_eV": 0.84, "starts_tried": 16}, {"distance_Å": 2.4, "screening": 0.000115, "electrons": "37 σ, 38 π, 14 δ, 4 φ", "spin": 5, "S²": 8.79, "highest_filled_level_eV": -4.28, "dipole_D": -2.69, "next_configuration_eV": 0.87, "starts_tried": 17}, {"distance_Å": 2.6, "screening": 7.31e-05, "electrons": "37 σ, 38 π, 14 δ, 4 φ", "spin": 5, "S²": 8.79, "highest_filled_level_eV": -4.34, "dipole_D": -2.17, "next_configuration_eV": 0.93, "starts_tried": 16}, {"distance_Å": 2.8, "screening": 4.7e-05, "electrons": "37 σ, 38 π, 14 δ, 4 φ", "spin": 5, "S²": 8.79, "highest_filled_level_eV": -4.45, "dipole_D": -1.69, "starts_tried": 17}, {"distance_Å": 3.0, "screening": 3e-05, "electrons": "37 σ, 38 π, 14 δ, 4 φ", "spin": 5, "S²": 8.79, "highest_filled_level_eV": -4.56, "dipole_D": -1.27, "starts_tried": 17}, {"distance_Å": 3.25, "screening": 1.65e-05, "electrons": "37 σ, 38 π, 14 δ, 4 φ", "spin": 5, "S²": 8.79, "highest_filled_level_eV": -4.68, "dipole_D": -0.86, "starts_tried": 17}, {"distance_Å": 3.5, "screening": 8.34e-06, "electrons": "37 σ, 38 π, 14 δ, 4 φ", "spin": 5, "S²": 8.79, "highest_filled_level_eV": -4.77, "dipole_D": -0.55, "starts_tried": 13}]}, "convergence_with_the_basis": [{"distance_Å": 0.45, "r²SCAN_eV": {"double_zeta": 2560.4, "triple_zeta": 2537.1, "quadruple_zeta": 2534.0}, "triple_over_quadruple_in_%": 0.1}, {"distance_Å": 0.8, "r²SCAN_eV": {"double_zeta": 370.2, "triple_zeta": 362.4, "quadruple_zeta": 360.9}, "triple_over_quadruple_in_%": 0.4}, {"distance_Å": 1.4, "r²SCAN_eV": {"double_zeta": 28.09, "triple_zeta": 26.9, "quadruple_zeta": 26.7}, "triple_over_quadruple_in_%": 0.7}, {"distance_Å": 2.0, "r²SCAN_eV": {"double_zeta": 3.26, "triple_zeta": 3.118, "quadruple_zeta": 3.092}, "triple_over_quadruple_in_%": 0.8}], "against_VASP": {"about": "How close VASP's PAW files can come. These are other runs than those above: r²SCAN without spin and with Fermi smearing of 0.3 eV, for the pair and its atoms, so that both codes treat spin and occupations alike. The values are free energies. VASP had its PBE-made files, a cubic box of 11 Å and the stated cutoff. Its error is against PySCF with all electrons, and includes those of its frozen cores, its overlapping spheres, its cutoff and its box, and that of PySCF's basis. The box's reached 3.5% in tests with Cs, at 3 eV. VASP's error is given as a percentage only where the all-electron repulsion is over 3 eV. A null is a run that didn't converge or finish, as VASP's may not where its spheres overlap far.", "values": [{"distance_Å": 1.0, "all_electrons_eV": 138.9, "VASP_eV": {"Ar and Re at 400 eV": 105.4, "Ar and Re_pv at 400 eV": 133.1, "Ar_GW and Re_sv_GW at 900 eV": 139.0}, "error_in_%": {"Ar and Re at 400 eV": -24.1, "Ar and Re_pv at 400 eV": -4.1, "Ar_GW and Re_sv_GW at 900 eV": 0.1}}, {"distance_Å": 1.1, "all_electrons_eV": 88.39, "VASP_eV": {"Ar and Re at 400 eV": 78.47, "Ar and Re_pv at 400 eV": 93.29, "Ar_GW and Re_sv_GW at 900 eV": 91.0}, "error_in_%": {"Ar and Re at 400 eV": -11.2, "Ar and Re_pv at 400 eV": 5.5, "Ar_GW and Re_sv_GW at 900 eV": 2.9}}, {"distance_Å": 1.2, "all_electrons_eV": 57.16, "VASP_eV": {"Ar and Re at 400 eV": 56.58, "Ar and Re_pv at 400 eV": 63.6, "Ar_GW and Re_sv_GW at 900 eV": 59.32}, "error_in_%": {"Ar and Re at 400 eV": -1.0, "Ar and Re_pv at 400 eV": 11.3, "Ar_GW and Re_sv_GW at 900 eV": 3.8}}, {"distance_Å": 1.3, "all_electrons_eV": 37.26, "VASP_eV": {"Ar and Re at 400 eV": 39.29, "Ar and Re_pv at 400 eV": 42.15, "Ar_GW and Re_sv_GW at 900 eV": 38.49}, "error_in_%": {"Ar and Re at 400 eV": 5.4, "Ar and Re_pv at 400 eV": 13.1, "Ar_GW and Re_sv_GW at 900 eV": 3.3}}, {"distance_Å": 1.4, "all_electrons_eV": 24.26, "VASP_eV": {"Ar and Re at 400 eV": 26.3, "Ar and Re_pv at 400 eV": 27.21, "Ar_GW and Re_sv_GW at 900 eV": 24.83}, "error_in_%": {"Ar and Re at 400 eV": 8.4, "Ar and Re_pv at 400 eV": 12.2, "Ar_GW and Re_sv_GW at 900 eV": 2.4}}, {"distance_Å": 1.5, "all_electrons_eV": 15.65, "VASP_eV": {"Ar and Re at 400 eV": 17.07, "Ar and Re_pv at 400 eV": 17.19, "Ar_GW and Re_sv_GW at 900 eV": 15.89}, "error_in_%": {"Ar and Re at 400 eV": 9.1, "Ar and Re_pv at 400 eV": 9.8, "Ar_GW and Re_sv_GW at 900 eV": 1.6}}, {"distance_Å": 1.6, "all_electrons_eV": 9.941, "VASP_eV": {"Ar and Re at 400 eV": 10.82, "Ar and Re_pv at 400 eV": 10.68, "Ar_GW and Re_sv_GW at 900 eV": 10.05}, "error_in_%": {"Ar and Re at 400 eV": 8.9, "Ar and Re_pv at 400 eV": 7.4, "Ar_GW and Re_sv_GW at 900 eV": 1.1}}, {"distance_Å": 1.8, "all_electrons_eV": 3.772, "VASP_eV": {"Ar and Re at 400 eV": 4.087, "Ar and Re_pv at 400 eV": 3.97, "Ar_GW and Re_sv_GW at 900 eV": 3.8}, "error_in_%": {"Ar and Re at 400 eV": 8.3, "Ar and Re_pv at 400 eV": 5.2, "Ar_GW and Re_sv_GW at 900 eV": 0.8}}, {"distance_Å": 2.0, "all_electrons_eV": 1.3, "VASP_eV": {"Ar and Re at 400 eV": 1.415, "Ar and Re_pv at 400 eV": 1.383, "Ar_GW and Re_sv_GW at 900 eV": 1.303}}, {"distance_Å": 2.2, "all_electrons_eV": 0.436, "VASP_eV": {"Ar and Re at 400 eV": 0.467, "Ar and Re_pv at 400 eV": 0.482, "Ar_GW and Re_sv_GW at 900 eV": 0.436}}]}, "run_times": ["a free atom's levels in PySCF, in r²SCAN and then Hartree–Fock, to choose its frozen core, 2 runs (1 atoms): 3 to 19 s each on 16 vCPUs (AMD EPYC).", "all-electron runs of a free atom in PySCF: a search of its configurations in r²SCAN, and then LDA, PBE0, ωB97M-V, Hartree–Fock, MP2 and CCSD(T), 2 runs (1 atoms): 6 to 233 s each on 16 vCPUs (AMD EPYC, Intel Xeon).", "all-electron runs of the pair at each distance in PySCF: a search of its configurations in r²SCAN, and then LDA, PBE0, ωB97M-V, Hartree–Fock, MP2 and CCSD(T) (2 atoms): 4,326 s on 32 vCPUs (Intel Xeon).", "a search of the pair's configurations, in all-electron Hartree–Fock in PySCF (2 atoms): 1,722 s on 16 vCPUs (AMD EPYC).", "all-electron runs of a free atom in PySCF, from each high-spin filling of its s and d orbitals: r²SCAN, LDA, PBE0, ωB97M-V, Hartree–Fock, MP2 and CCSD(T) (1 atoms): 267 s on 16 vCPUs (Intel Xeon).", "all-electron r²SCAN single points without spin in PySCF, of the pair and its atoms (2 atoms): 168 s on 16 vCPUs (Intel Xeon)."]}